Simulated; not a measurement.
{"formula": "Rb2Pb2Se2S", "space_group": "C2/m", "property": "refractive index and optical absorption", "method": {"name": "r²SCAN with spin–orbit coupling, by independent particles, with the shift that would give HSE06's gap without the coupling, and without excitons, local fields or phonons", "program": "dft", "known_error": "In our tests it missed 15 measured gaps of compounds of Tl, Pb or Bi by 0.4 eV on average, mostly too low, and eight refractive indices were 4% too high."}, "notes": ["Each transition is smeared by 0.1 eV, which limits how well an onset is placed.", "The remaining notes are on the crystal's structure and ground state.", "Without spin–orbit coupling, the gap in r²SCAN+rVV10 of a compound of Pb, Bi or Po can be far wider than the real one, as it is in PbTe and Bi₂Te₃.", "With spin–orbit coupling a gap in r²SCAN+rVV10 is usually too narrow, so it needn't be nearer the real one than the gap without."], "caution": "Some of these results are doubtful; see the notes after them.", "values": {"refractive_index_at_long_wavelengths": 2.61, "electronic_permittivity": 6.8, "refractive_index_at_589_nm": 3.01, "refractive_index_at_589_nm_by_polarisation": {"at 22° from c": 2.57, "along b": 2.67, "at 49° from a": 3.73}, "birefringence_at_long_wavelengths": 0.636, "birefringence_at_589_nm": 1.156, "abbe_number": null, "onset_of_direct_absorption_at_1_per_μm_eV": 1.52, "onset_above_band_gap_eV": 0.33, "onset_of_direct_absorption_at_10_per_μm_eV": 1.99, "direct_absorption_at_589_nm_per_μm": 19, "efficiency_of_an_ideal_solar_cell_0.5_μm_thick_by_direct_absorption_percent": 23.1}, "structure": {"cell": {"a": 15.063, "b": 4.63, "c": 8.047, "beta": 117.14}, "sites": [["Rb", "4i", 0.4622, 0, 0.2485], ["Pb", "4i", 0.2003, 0, 0.2679], ["Se", "4i", 0.1531, 0, 0.5633], ["S", "2a", 0, 0, 0]], "relaxed_in": "r²SCAN+rVV10", "starting_structure": "a calculated one from the Alexandria database"}, "ground_state": {"method": "r²SCAN+rVV10", "program": "dft", "energy_above_hull_meV_per_atom": 73, "magnetic_order": "none"}, "notes_on_the_results": {"notes": ["Every transition is moved up by 0.34 eV, which without the coupling would make the least direct gap 1.83 eV, as in HSE06. The coupling narrows r²SCAN's least direct gap by 0.31 eV, to 1.17 eV, which the shift makes 1.52 eV. It narrows r²SCAN's band gap by 0.32 eV, and the same change turns the 1.50 eV in HSE06 into 1.18 eV.", "The absorption at 589 nm is rough: near that height above the edge, a sum on this k-mesh without the coupling is up to 30% off the converged absorption. The absorption that is given below without the coupling is the converged one.", "Some polarisation reaches 1 per μm at 1.52 eV, and at 1.62 eV all of them do, a spread of 0.10 eV. The first polarisation lies at 58° from a and the last at 30° from c, 89° apart.", "Up to 9 eV, the mean ε₂, smoothed by 0.1 eV, has peaks of 4.4 at 2.1 eV and 9.5 at 4.5 eV.", "Light of 589 nm lies above the direct gap, so the index there is the real part of a complex one, which we haven't tested and which can change fast with the wavelength. The mean index rises by 0.0048 from 656 to 486 nm, for an Abbe number of 411.5, which doesn't count, since the crystal absorbs at or near those wavelengths.", "Sunlight (AM1.5G) offers 40.8 mA/cm² above the band gap of 1.18 eV, of which a film 500 nm thick on a mirror, with no reflection at its front, absorbs 28.4 by direct transitions. With only the radiative loss of a perfect absorber with that gap, a film's efficiency would be 23.1%. With so indirect a gap a real film also absorbs with a phonon's help, as silicon does, and could be far more efficient.", "Without the coupling, by the same functional and shift, absorption would reach 1 per μm at 1.92 eV, which is 0.42 eV above its band gap of 1.50 eV; the spread between polarisations would be 0.34 eV; at 589 nm the absorption would be 4.1 per μm and the index 3.01; a film's efficiency would be 18.5%."]}, "run_times": {"this_property": ["r²SCAN single point, 2 runs (7 atoms): 15 s (45 k-points) and 26 s (200 k-points) on 4 vCPUs (Intel Xeon).", "r²SCAN single point with band energies, 4 runs (7 atoms, 45 k-points): from 15 s (bands at 17 k-points) to 46 s (bands at 100 k-points) on 4 vCPUs (Intel Xeon), summing to 1.8 min.", "HSE06 single point with band energies (7 atoms, 72 k-points, bands at 8 k-points): 24 s on 16 vCPUs (Intel Xeon).", "r²SCAN+SOC single point with band energies (7 atoms, 45 k-points, with a search for the band edges over many further k-points): 12 s on 16 vCPUs (Intel Xeon).", "r²SCAN+SOC single point with independent-particle optics (7 atoms, 225 k-points, 1,800-point k-mesh for the optics, 170 bands): 8.3 min on 16 vCPUs (Intel Xeon).", "r²SCAN single point with independent-particle optics (7 atoms, 225 k-points, 1,800-point k-mesh for the optics, 85 bands): 80 s on 16 vCPUs (Intel Xeon).", "r²SCAN single point with independent-particle optics (7 atoms, 72 k-points, 36-point k-mesh for the optics, 85 bands, k·p interpolation between the k-points): 67 s on 4 vCPUs (Intel Xeon).", "Together these used 3.0 vCPU-hours."]}}